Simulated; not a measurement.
{"formula": "VCr3Al", "space_group": "Cm", "property": "magnetic moments under pressure", "method": {"name": "r²SCAN, from cells of slightly less and more volume with the shape and atoms relaxed, at 0 K", "program": "dft", "known_error": "In our tests of r²SCAN on three strongly magnetic metals, the net moment's fall with pressure was within 12% of the measured one in two of them, but three times too small in YFe₂, and in 29 crystals whose d ln m/d ln V was 1 or more, another meta-GGA found no magnetic order in half, and typically differed by a factor of two in the rest."}, "notes": ["r²SCAN can give V, Cr or Mn moments that are too large, or that the real metal lacks, and may then make it far too soft. In one test, on ten metals in which a third or more of the atoms were of those elements and had at least 1 μB, three bulk moduli were 24 to 43% below the measured ones, and the rest within 18%.", "The remaining notes are on the crystal's structure and ground state.", "r²SCAN puts the magnetic metals Cr, Fe and Co too low in energy beside many of their compounds, so one that has been made can seem unstable, most of all where that element is among its competing phases.", "r²SCAN can give a metal moments that are too large, or that the real one lacks, and can choose the wrong order."], "structure": {"cell": {"a": 9.493, "b": 2.999, "c": 6.646, "beta": 134.78}, "sites": [["V", "2a", 0, 0, 0], ["Cr", "2a", 0.195, 0, 0.7763], ["Cr", "2a", 0.4158, 0, 0.6196], ["Cr", "2a", 0.6152, 0, 0.3987], ["Al", "2a", 0.8106, 0, 0.2006]], "relaxed_in": "r²SCAN", "starting_structure": "a calculated one from the Alexandria database"}, "values": {"log_moment_slope_with_log_volume": 1.88, "hydrostatic_bulk_modulus_GPa": 114}, "ground_state": {"method": "r²SCAN", "program": "dft", "energy_above_hull_meV_per_atom": 58, "magnetic_order": "antiferromagnetic"}, "notes_on_the_results": {"notes": ["With 2% less and more volume (steps of 0.02 in ln V), and the shape and atoms relaxed, in the same magnetic order, the pressure changes by +2.39 and −2.18 GPa, which is a bulk modulus of 114 GPa. Each 1% of volume changes a by 0.32%, b by 0.33% and c by 0.34%, and the angles too.", "The integral of the spin density's size, which is 1.91 μB per atom, changes by −3.81% when squeezed and by +3.70% when stretched, so d ln m/d ln V is 1.88."]}, "run_times": {"this_property": ["r²SCAN relaxation in a fixed cell, 7 runs (10 atoms, 640 k-points, spin-polarised): from 39 s (2 steps) to 1.9 min (4 steps) on 16 vCPUs (Intel Xeon), summing to 8.8 min."]}}